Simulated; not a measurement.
{"formula": "CsCdAsO4", "space_group": "P2_1/m", "property": "phonon spectrum", "method": {"name": "harmonic phonons by finite displacements in r²SCAN", "program": "The DFT code for the forces and phonopy 4.13 for the interpolation, with our own scripts for the force constants and sums", "known_error": "In our tests of r²SCAN on insulators without moments, the highest optical frequency at Γ, without any longitudinal shift, was typically 1.3% from the measured one (91 crystals) and the entropy at 298 K 1.2% (62), with nine in ten within about 6 and 4%, but one soft polar mode was 30% too low."}, "notes": ["The force constants are from frozen waves at 8 distinct wavevectors, on a superlattice that is at least 11 Å across.", "The LO–TO splitting is from Born charges and ε∞ found by perturbation theory with r²SCAN.", "The optical frequencies at Γ are without the shift of the longitudinal modes.", "The sums over the modes are given whether or not the crystal survives to each temperature, and leave out anharmonicity and thermal expansion.", "An instability between the calculated wavevectors could be missed, as could a weak one to a uniform strain.", "The Debye temperature is that of a Debye spectrum with the same mean frequency, and can lie far from the usual one, which rests on the sound waves.", "The dispersion's lines are in the reciprocal axes of the conventional cell, and run from Γ up to the wave that doubles the primitive cell. A point with * is interpolated, which is least sure for the lowest branches, and can make a real mode imaginary. At ζ = 0 the longitudinal modes have their shift for that direction.", "Wavevectors q are in the reciprocal axes of the conventional cell.", "The remaining notes are on the crystal's structure and ground state.", "The gap in r²SCAN is typically 20 to 30% too narrow, by our tests."], "caution": "The crystal's structure or ground state is in some doubt; see the notes after the results.", "structure": {"cell": {"a": 5.693, "b": 5.955, "c": 7.877, "beta": 107.77}, "sites": [["Cs", "2e", 0.2063, 0.25, 0.4381], ["Cd", "2e", 0.2983, 0.25, 0.9652], ["As", "2e", 0.7503, 0.25, 0.8534], ["O", "2e", 0.9164, 0.25, 0.7087], ["O", "2e", 0.9547, 0.25, 0.0592], ["O", "4f", 0.4508, 0.5291, 0.1735]], "relaxed_in": "r²SCAN", "starting_structure": "a calculated one from the Alexandria database"}, "values": {"has_imaginary_modes": false, "highest_frequency_cm-1": 872, "optical_frequencies_at_gamma_cm-1": [44, 50, 55, 58, 62, 70, 71, 87, 91, 97, 107, 110, 124, 146, 165, 179, 194, 195, 202, 214, 238, 297, 336, 348, 374, 375, 384, 410, 418, 450, 458, 728, 746, 777, 779, 810, 817, 829, 842], "highest_longitudinal_frequency_at_gamma_cm-1": 872, "frequencies_at_zone_boundary_cm-1": {"q = (0, 0, 1/2)": [25, 26, 35, 37, 54, 58, 62, 66, 73, 78, 85, 93, 96, 109, 112, 124, 148, 176, 178, 195, 195, 203, 214, 239, 297, 336, 348, 376, 383, 394, 409, 418, 452, 469, 728, 746, 777, 779, 816, 820, 831, 866], "q = (1/2, 0, 1/2)": [26, 35, 37, 37, 56, 62, 70, 73, 80, 91, 93, 110, 113, 119, 126, 128, 137, 168, 182, 184, 196, 217, 219, 220, 297, 329, 349, 371, 375, 384, 399, 436, 460, 482, 728, 745, 779, 782, 814, 831, 838, 852], "q = (1/2, 0, 0)": [27, 39, 47, 50, 53, 59, 62, 67, 82, 91, 97, 110, 113, 113, 124, 127, 137, 167, 184, 186, 197, 215, 217, 218, 296, 329, 349, 362, 382, 384, 394, 442, 458, 489, 728, 745, 779, 783, 819, 824, 837, 859], "q = (0, 1/2, 0)": [36, 36, 44, 44, 53, 53, 65, 65, 83, 83, 98, 98, 103, 103, 112, 112, 169, 169, 187, 187, 205, 205, 226, 226, 322, 322, 371, 371, 398, 398, 418, 418, 444, 444, 768, 768, 779, 779, 810, 810, 834, 834], "q = (1/2, 1/2, 1/2)": [37, 37, 56, 56, 70, 70, 75, 75, 87, 87, 101, 101, 116, 116, 127, 127, 165, 165, 179, 179, 202, 202, 231, 231, 319, 319, 365, 365, 373, 373, 421, 421, 464, 464, 757, 757, 777, 777, 820, 820, 837, 837], "q = (1/2, 1/2, 0)": [39, 39, 61, 61, 63, 63, 76, 76, 88, 88, 102, 102, 115, 115, 127, 127, 167, 167, 179, 179, 201, 201, 230, 230, 317, 317, 363, 363, 372, 372, 423, 423, 466, 466, 758, 758, 777, 777, 817, 817, 842, 842], "q = (0, 1/2, 1/2)": [42, 42, 51, 51, 55, 55, 70, 70, 83, 83, 99, 99, 100, 100, 111, 111, 164, 164, 189, 189, 207, 207, 227, 227, 328, 328, 362, 362, 400, 400, 417, 417, 444, 444, 766, 766, 773, 773, 813, 813, 840, 840]}, "dispersion_cm-1": {"(ζ, 0, 0)": {"ζ = 0": [0, 0, 0, 47, 50, 55, 58, 62, 70, 71, 87, 96, 97, 107, 123, 124, 146, 169, 179, 194, 195, 202, 238, 240, 297, 336, 348, 374, 375, 384, 418, 440, 450, 484, 728, 746, 779, 783, 817, 819, 829, 869], "ζ = 1/4*": [17, 26, 39, 44, 51, 62, 67, 69, 75, 78, 87, 102, 110, 115, 119, 122, 141, 165, 173, 195, 199, 211, 224, 233, 297, 333, 349, 367, 379, 384, 404, 445, 452, 487, 728, 746, 778, 784, 818, 822, 832, 865], "ζ = 1/2": [27, 39, 47, 50, 53, 59, 62, 67, 82, 91, 97, 110, 113, 113, 124, 127, 137, 167, 184, 186, 197, 215, 217, 218, 296, 329, 349, 362, 382, 384, 394, 442, 458, 489, 728, 745, 779, 783, 819, 824, 837, 859]}, "(0, ζ, 0)": {"ζ = 0": [0, 0, 0, 44, 50, 55, 58, 70, 71, 87, 91, 92, 97, 107, 110, 124, 163, 165, 179, 194, 195, 205, 214, 238, 302, 336, 374, 375, 384, 398, 410, 418, 450, 458, 746, 777, 778, 779, 810, 817, 829, 842], "ζ = 1/4*": [17, 21, 43, 45, 47, 59, 67, 67, 79, 82, 90, 96, 101, 106, 107, 121, 162, 168, 182, 192, 202, 205, 218, 232, 310, 332, 372, 372, 388, 405, 414, 414, 446, 453, 754, 776, 778, 780, 809, 814, 830, 840], "ζ = 1/2": [36, 36, 44, 44, 53, 53, 65, 65, 83, 83, 98, 98, 103, 103, 112, 112, 169, 169, 187, 187, 205, 205, 226, 226, 322, 322, 371, 371, 398, 398, 418, 418, 444, 444, 768, 768, 779, 779, 810, 810, 834, 834]}, "(0, 0, ζ)": {"ζ = 0": [0, 0, 0, 44, 50, 55, 58, 62, 70, 71, 87, 92, 97, 107, 124, 131, 146, 179, 180, 194, 195, 202, 214, 238, 297, 336, 348, 375, 384, 395, 410, 418, 450, 471, 728, 746, 778, 779, 817, 818, 829, 867], "ζ = 1/4*": [15, 16, 38, 41, 46, 52, 60, 65, 72, 75, 86, 91, 98, 106, 124, 124, 147, 178, 179, 195, 195, 202, 214, 238, 297, 336, 348, 376, 383, 395, 409, 418, 451, 470, 728, 746, 777, 779, 816, 819, 830, 866], "ζ = 1/2": [25, 26, 35, 37, 54, 58, 62, 66, 73, 78, 85, 93, 96, 109, 112, 124, 148, 176, 178, 195, 195, 203, 214, 239, 297, 336, 348, 376, 383, 394, 409, 418, 452, 469, 728, 746, 777, 779, 816, 820, 831, 866]}}, "density_of_states": {"bin_width_cm-1": 50, "percent_of_modes": [8, 20, 11, 10, 8, 1, 5, 9, 6, 4, 0, 0, 0, 0, 2, 7, 8, 1]}, "mean_frequency_cm-1": 311, "mean_frequency_by_element_cm-1": {"Cs": 62, "Cd": 118, "As": 316, "O": 420}, "debye_temperature_of_the_mean_frequency_K": 596, "widest_gap_cm-1": 239, "branch_groups": [{"branches": 24, "range_cm-1": [0, 242], "kinetic_energy_percent": {"O": 35, "Cs": 25, "Cd": 25, "As": 15}}, {"branches": 2, "range_cm-1": [296, 338], "kinetic_energy_percent": {"O": 95}}, {"branches": 8, "range_cm-1": [348, 489], "kinetic_energy_percent": {"O": 87, "As": 12}}, {"branches": 4, "range_cm-1": [728, 784], "kinetic_energy_percent": {"O": 87, "As": 13}}, {"branches": 4, "range_cm-1": [809, 872], "kinetic_energy_percent": {"O": 81, "As": 19}}], "zero_point_energy_meV_per_atom": 57.8, "vibrational_free_energy_meV_per_atom": {"50 K": 57, "100 K": 53, "200 K": 36, "298 K": 10, "600 K": -105, "1000 K": -313}, "vibrational_entropy_J_per_K_mol_atoms": {"50 K": 4.7, "100 K": 11.2, "200 K": 21.2, "298 K": 28.5, "600 K": 43.7, "1000 K": 55.9}, "isochoric_heat_capacity_J_per_K_mol_atoms": {"50 K": 7.0, "100 K": 11.8, "200 K": 17.0, "298 K": 19.8, "600 K": 23.2, "1000 K": 24.3}, "isochoric_specific_heat_at_298_K_J_per_g_K": 0.361, "mean_on_site_force_constant_N_per_m": {"Cs": 36, "Cd": 125, "As": 769, "O": 230}, "rms_displacement_along_one_axis_at_298_K_Å": {"Cs": 0.15, "Cd": 0.117, "As": 0.109, "O": 0.137}, "rms_displacement_along_one_axis_at_0_K_Å": {"Cs": 0.049, "Cd": 0.042, "As": 0.041, "O": 0.067}, "rms_displacement_by_axis_at_298_K_Å": {"Cs": {"a": 0.176, "b": 0.146, "c": 0.122}, "Cd": {"a": 0.099, "b": 0.124, "c": 0.12}, "As": {"a": 0.094, "b": 0.119, "c": 0.108}, "O": {"a": 0.123, "b": 0.146, "c": 0.138}}}, "ground_state": {"method": "r²SCAN", "program": "dft", "energy_above_hull_meV_per_atom": 23, "magnetic_order": "none"}, "notes_on_the_results": {"notes": ["The zone's boundary is listed only where a wave doubles the cell. The softest mode there has 41% of its kinetic energy on Cd, 25% on As, 21% on O and 14% on Cs, and moves the atoms mostly along b.", "The remaining notes are on the crystal's structure and ground state.", "The crystal lies 23 meV per atom above another structure of this formula, one built by analogy with a form of KCdAsO₄, in space group R-3."]}, "run_times": {"this_property": ["r²SCAN single point (14 atoms, 96 k-points): 26 s on 4 vCPUs (Intel Xeon).", "r²SCAN single point, 109 runs: from 9 s (14 atoms, 96 k-points) to 52 s (28 atoms, 48 k-points) on 16 vCPUs (Intel Xeon), summing to 42 min.", "r²SCAN DFPT permittivity and Born charges with their ground state (14 atoms, 36 k-points, further k-points of its own for the field's response): 16 s on 16 vCPUs (Intel Xeon).", "phonopy, phonon spectrum and thermal properties from given force constants (14 atoms): 4 s on 4 vCPUs (AMD EPYC).", "phonopy, phonon density of states from given force constants (14 atoms): 3 s on 4 vCPUs (AMD EPYC).", "phonopy, phonon dispersion from given force constants (14 atoms): 2 s on 4 vCPUs (AMD EPYC).", "Together these used 11 vCPU-hours."]}}